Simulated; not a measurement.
{"formula": "SrMg3SiN4", "space_group": "I4_1/a", "property": "relaxed structure and ground state", "method": {"name": "BEEF-vdW", "program": "VASP 6.6.1", "in_general": "The crystal is relaxed with density functional theory in VASP, a plane-wave PAW code, using BEEF-vdW, a nonlocal van der Waals functional that was trained on molecules, solids and surfaces, with spin. DFT starts from a learned potential's guess (PET-MAD or PET-OMat) where that lies near the starting structure, and from the starting structure too where the guess goes far. A few collinear magnetic orders are tried wherever a moment survives, and the relaxation keeps the starting symmetry unless such an order lowers it. All this is at 0 K, for perfectly ordered crystals, without zero-point energy, spin–orbit coupling or a Hubbard U. VASP gives the energies, forces and stresses, and our own optimiser moves the atoms and the cell, with the stress corrected for the finite cutoff."}, "values": {"volume_Å3_per_atom": 12.86, "density_g_per_cm3": 3.51, "formation_energy_eV_per_atom": -0.962, "band_gap_eV": 2.51, "least_direct_gap_eV": 2.82, "magnetic_order": "none"}, "structure": {"origin_choice": 2, "cell": {"a": 11.645, "c": 13.653}, "sites": [["Sr", "16f", 0.2394, 0.0108, 0.3247], ["Mg", "16f", 0.0037, 0.3903, 0.8211], ["Mg", "16f", 0.0217, 0.4097, 0.5599], ["Mg", "16f", 0.026, 0.4033, 0.0619], ["Si", "16f", 0.0356, 0.4274, 0.3064], ["N", "16f", 0.0444, 0.0956, 0.4165], ["N", "16f", 0.0529, 0.077, 0.2002], ["N", "16f", 0.0799, 0.0747, 0.6856], ["N", "16f", 0.0943, 0.0866, 0.9487]], "relaxed_in": "BEEF-vdW", "starting_structure": "a measured one from the Crystallography Open Database", "before_relaxation": {"space_group": "I4_1/a", "origin_choice": 2, "cell": {"a": 11.495, "c": 13.512}, "sites": [["Sr", "16f", 0.2409, 0.0068, 0.3196], ["Mg", "16f", 0.0063, 0.3931, 0.8193], ["Mg", "16f", 0.0213, 0.4104, 0.5607], ["Mg", "16f", 0.0249, 0.4056, 0.0623], ["Si", "16f", 0.0331, 0.4247, 0.3075], ["N", "16f", 0.0473, 0.0947, 0.4196], ["N", "16f", 0.0554, 0.0783, 0.1985], ["N", "16f", 0.0786, 0.0765, 0.6862], ["N", "16f", 0.0904, 0.0852, 0.9469]]}}, "measured": ["Measured at an unlisted temperature: a = 11.495 Å and c = 13.512 Å (Schmiechen et al., Chemistry of Materials, 2014; COD 4001936). The relaxed volume is 3.7% larger. In the measured cell, the relaxed fractional coordinates put every atom within 0.09 Å of its measured place."], "notes_on_the_results": {"notes": ["Relaxed SrMg₃SiN₄: space group I4_1/a, 72 atoms in the primitive cell, 12.86 Å³ per atom, 3.51 g/cm³", "Neighbours: Sr has 8 N (7 at 2.66 to 3.00 and 1 at 3.46 Å), 7 Mg at 3.21 to 3.42 Å, 3 Si (1 at 3.23, 1 at 3.25 and 1 at 3.29 Å) and 2 Sr at 3.42 Å [3 more N at 3.75 to 3.85 Å]. Mg1 has 5 N (4 at 2.09 to 2.27 and 1 at 2.84 Å) and 1 Si at 2.78 Å. Mg2 has 4 N at 2.02 to 2.21 Å [MgN₄, with angles of 82 to 124°]. Mg3 has 4 N at 2.08 to 2.28 Å [MgN₄, with angles of 96 to 122°]. Si has 4 N (2 at 1.78, 1 at 1.79 and 1 at 1.80 Å) [SiN₄ tetrahedron, angles 104 to 116°]. N1 has 1 Si at 1.79 Å, 4 Mg (3 at 2.09 to 2.21 and 1 at 2.84 Å) and 2 Sr at 2.78 and 3.46 Å. N2, N3 and N4 have 1 Si at 1.78 to 1.80 Å, 3 Mg at 2.02 to 2.28 Å and 2 Sr at 2.66 to 3.00 Å. The shortest Mg–Mg distance is 2.71 Å and Mg–Si 2.72 Å.", "Formation energy: −0.962 eV per atom, from fcc Sr (space group Fm-3m), hcp Mg (space group P6_3/mmc), Si (space group Fd-3m) and N₂ molecules.", "Magnetism: no moments survive from a start with parallel spins.", "Band gap (BEEF-vdW): 2.51 eV, indirect, from a point near k = (0, 0, 0.83) to Γ. The least direct gap is 2.82 eV, at Γ. Here k is in the reciprocal axes of the conventional cell."]}, "run_times": {"this_calculation": ["The learned potential PET-MAD, first guess at the structure, which DFT may not use (72 atoms): 14 s on 4 vCPUs (AMD EPYC).", "VASP, BEEF-vdW single point, 2 runs (72 atoms): 9.7 min (2×2×2 k-mesh, spin-polarised, light settings) and 9.9 min (3×3×3 k-mesh) on 32 vCPUs (Intel Xeon).", "The learned potential PET-OMat, finite-difference Hessian to precondition DFT's relaxation (72 atoms): 27 s on 4 vCPUs (AMD EPYC).", "VASP, BEEF-vdW relaxation (72 atoms, 2×2×2 k-mesh, 5 steps): 53 min on 32 vCPUs (Intel Xeon).", "VASP, BEEF-vdW single point with band energies (72 atoms, 16 k-points, bands at 36 k-points): 32 min on 32 vCPUs (Intel Xeon).", "Together these used 56 vCPU-hours."]}}